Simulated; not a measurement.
{"formula": "Ba2SrNpS6", "space_group": "P2_1/c", "property": "band gap", "method": {"name": "HSE06, without phonons or spin–orbit coupling", "program": "dft", "known_error": "We have no test on such magnets, and in our tests on four magnetic dioxides of actinides HSE06 missed the measured gap by 0.3 eV on average."}, "notes": ["Whether the gap is direct is judged in the zone of the magnetic cell, which is twice as large as the crystal's primitive cell and folds its bands.", "Spin–orbit coupling, which is left out, splits a partly filled f shell, and may change this gap markedly.", "The remaining notes are on the crystal's structure and ground state.", "A partly filled 5f shell has several states in r²SCAN, and a calculation can end in one that is up to 0.1 eV per atom above the lowest, with another gap and another ranking of the magnetic orders.", "The ground state's moments on neptunium are the spins alone, without the orbital moments that spin–orbit coupling brings. The real moments on neptunium, and their order, may be quite different, or they may vanish.", "r²SCAN puts the filled 5f levels of neptunium too high and the empty ones too low, so the real gap may be much wider than r²SCAN's.", "r²SCAN+rVV10 can choose the wrong magnetic order, or give one to a crystal that really has none."], "values": {"band_gap_eV": 1.73, "gap_type": "indirect", "least_direct_gap_eV": 1.76, "band_gap_with_spin_orbit_eV": null}, "structure": {"cell": {"a": 7.173, "b": 7.62, "c": 12.626, "beta": 124.69}, "sites": [["Ba", "4e", 0.2708, 0.0723, 0.7491], ["Sr", "2a", 0, 0, 0], ["Np", "2d", 0.5, 0, 0.5], ["S", "4e", 0.1685, 0.029, 0.2674], ["S", "4e", 0.258, 0.6793, 0.0472], ["S", "4e", 0.3797, 0.2168, 0.0541]], "relaxed_in": "r²SCAN+rVV10", "starting_structure": "a calculated one from the Alexandria database"}, "ground_state": {"method": "r²SCAN+rVV10", "program": "dft", "energy_above_hull_meV_per_atom": 98, "band_gap_eV": 1.28, "band_gap_with_spin_orbit_eV": 1.18, "magnetic_order": "antiferromagnetic"}, "notes_on_the_results": {"notes": ["HSE06 with spin–orbit coupling isn't set up here for magnets. The change that the coupling makes in r²SCAN+rVV10 would leave a gap of 1.63 eV, but what it does to this partly filled shell there needn't hold in HSE06."]}, "run_times": {"this_property": ["HSE06 single point with band energies (40 atoms, 9 k-points, bands at 7 k-points, spin-polarised): 40 min on 32 vCPUs (Intel Xeon).", "PBEsol+U single point, 2 runs (40 atoms, 2 k-points, spin-polarised): 45 to 52 s each on 4 vCPUs (Intel Xeon).", "PBEsol+U search for the lowest filling of the orbitals (40 atoms, 2 k-points, spin-polarised, light settings): 65 s on 4 vCPUs (Intel Xeon).", "HSE06 single point (40 atoms, 9 k-points, spin-polarised): 11 min on 32 vCPUs (Intel Xeon).", "Together these used 27 vCPU-hours."]}}